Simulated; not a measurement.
{"formula": "TiSi2", "space_group": "Cmcm", "property": "dilute substitutional solute", "of": {"solute": "Sb"}, "method": {"name": "r²SCAN supercell, relaxed in a fixed cell and corrected for its strain", "program": "dft", "known_error": "In pure non-magnetic metals, plain r²SCAN missed 22 measured heats of solution by 0.13 eV on average and up to 0.5, 32 changes of volume by 0.6 Å³ and up to 3.8, with transition metals' the worst, and 18 bindings with a vacancy by 0.07 eV and up to 0.2, and all three heats at saturation were 0.3 to 0.7 eV too high; no compound was checked."}, "notes": ["One atom of Sb took the place of one of Si or Ti in a supercell of 54 atoms that repeats every 9.3 Å, and the atoms were relaxed in the fixed cell. Each of three unlike sites was calculated.", "No site between the atoms was calculated. Each relaxation kept its starting symmetry, so a lower form with less would have been missed. Zero-point motion and the entropy of vibrations are left out.", "An element's sites are numbered in the order in which the structure lists them."], "caution": "Some of these results are doubtful; see the notes after them.", "structure": {"cell": {"a": 3.526, "b": 13.509, "c": 3.567}, "sites": [["Ti", "4c", 0, 0.1032, 0.25], ["Si", "4c", 0, 0.4417, 0.25], ["Si", "4c", 0, 0.7503, 0.25]], "relaxed_in": "r²SCAN", "starting_structure": "a calculated one from the Materials Project"}, "values": {"replaces": "Si", "site": ["Si", "4c", 0, 0.7503, 0.25], "heat_of_solution_from_its_element_eV": 1.58, "chemical_potential_of_the_replaced_atom_for_that_heat_from_its_element_eV": -0.05, "heat_of_solution_at_saturation_eV": 1.58, "change_of_volume_Å3_per_solute_atom": 11.3}, "ground_state": {"method": "r²SCAN", "program": "dft", "energy_above_hull_meV_per_atom": 0, "magnetic_order": "none"}, "notes_on_the_results": {"notes": ["Its heat of solution on Si2 is 1.58 eV, counted from rhombohedral Sb (space group R-3m). That is for the growth of the host that favours the solute most, with a chemical potential, counted from the element at 0 K, of −0.05 eV for Si, in equilibrium with solid TiSi from the Materials Project. It would be 1.91 eV on Si1 and 5.01 eV on Ti, in the growth that favours each. None of the compounds of Sb that were calculated would form first in that growth, so the heat at saturation is the same. The higher that is, the less dissolves.", "Relaxing moves the nearest atoms: 4 Si by 0.14 Å outwards on average; 4 Ti by 0.05 Å outwards on average. By the cell's stress and the host's bulk modulus, each atom of Sb would swell the crystal by 11.3 Å³, or 80% of a mean atom's volume. For the fixed cell's strain, 0.05 eV has been taken off its energy there. For so large a misfit, larger cells changed the heats by up to 0.2 eV in our tests. No moment was put on the solute."]}, "run_times": {"this_property": ["Choice of a supercell: 3 s on 16 vCPUs (AMD EPYC).", "r²SCAN single point, 9 runs: from 13 s (6 atoms, 1,800 k-points) to 2.3 min (54 atoms, 200 k-points) on 16 vCPUs, summing to 9.1 min.", "r²SCAN relaxation in a fixed cell, 6 runs (54 atoms, 3×3×3 k-mesh): from 25 s (4 steps) to 44 s (7 steps) on 16 vCPUs, summing to 3.6 min.", "Together these used 3.4 vCPU-hours.", "Its runs, timed or not, include those on the perfect crystal, but not any shared ones behind its elements' energies and its competing phases."]}}